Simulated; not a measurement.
{"what": "Modifying a surface, as before an etch: added F, on bare 4H-SiC(11-20)", "coverage": "4 F atoms in the cell, which is 3.7 per nm², or 2 for each (1×1) cell of the unreconstructed face", "series": "The coverage changes, through 2, 4, 8, 12, 16, 20, 24 and 32 in the cell.", "method": "Plane-wave PAW DFT in our DFT code, with a smooth cutoff centred on 570 eV, a Γ-centred 3×3 mesh, a dipole correction, and Gaussian smearing of 0.02 eV, extrapolated to zero. Slabs and gases were relaxed in r²SCAN+rVV10. RPBE, rev-vdW-DF2 and HSE06 are single points on the r²SCAN+rVV10 structures and lattice, and of those only rev-vdW-DF2 has dispersion. The cell keeps the untreated lattice, so a modified layer can be strained. Energies have no zero-point, thermal or spin–orbit terms, and none is a barrier. Each slab's energy had a search for lower electronic states, spin-polarised ones included (a lighter one in HSE06). Each gas is the lowest of a few shapes, in each functional's own lowest spin, which needn't be the measured ground state.", "starting_surface": "C₅₆Si₅₆, over 107.2 Å². The slab was cut from the bulk crystal, with 7 atomic layers and a bare, relaxed back. The lowest 3 are held. The best arrangements from annealing with the learned potential PET-MAD-S were at most 0.01 eV lower in DFT.", "search": "Basin hopping with short anneals, on the learned potentials PET-MAD-XS and PET-MAD-S (1.6), which have no spin, tried 5,351 structures, with the added atoms on the surface, in its bonds and beneath it. The lowest structures with other added elements were also tried here, first on a learned potential. The surface's own atoms could move, but none was added or lost. A structure didn't count if a molecule had come off, if two like added atoms had bonded, if one lay among the held atoms, or if it stood over 6 Å above the starting top. DFT calculated 16 of them and relaxed 11, with PET-MAD-S choosing the optimiser's steps. DFT ranked them without spin, apart from the few that had a search for lower states, and then tried 8 of the others again with spin. The lowest in this cell needn't be the real surface's form, nor one that it can reach.", "known_errors": "This kind's check against measurements passed for structures, and missed for energies and levels. In r²SCAN+rVV10, 25 bond lengths of adatoms on metals, Si and Ge were off by a mean 1.3% (0.03 Å), and the commonest site was right in all 30 layers, though for I on Ni(100) the lowest structure was a rebuilt one, and not the measured overlayer. It overbound H, O, Cl and I on metals by a mean 12% of the bond to the free atom (0.41 eV in 14 cases, against a mark of 8%), and by 28% in the four with a halogen. On those 14, rev-vdW-DF2 erred by 12% and RPBE by 5%. They take the lowest calculated coverage, which can be below the measured one. In r²SCAN+rVV10, eight changes of a work function, ionisation energy or electron affinity were off by a mean 38% (0.51 eV, against a mark of 25%), and 11 of 12 measured signs were right. The largest error was 87% (2.6 eV), for O on diamond, where the search found a rebuilt layer that the real surface needn't have. No binding energy was checked on a semiconductor. Against nine measured enthalpies of reactions among main-group gases, the bare electronic energies were off by a mean 2% (0.16 eV) in r²SCAN+rVV10, 8% in RPBE, 5% in rev-vdW-DF2 and 2% in HSE06. Against four of tungsten's fluorides, which also lack spin–orbit coupling, r²SCAN+rVV10 overbound by a mean 7% (0.9 eV). Removal energies haven't been checked against measurements, and aren't etch rates. They can jump by several eV between coverages, with how well the hole heals. Of about 1,600 whose remaining atoms another calculation also reached, a fifth were over 10% lower with the rest in its lowest known form. RPBE's removal energies can be far below the others'. In one test each on Si, TiN and HfO₂, relaxing the slabs in RPBE at its own volume raised them by 1, 5 and 19% (up to 0.65 eV), which closed under a fifth of that difference. A second search, twice as hard and from another seed, ended over 0.05 eV a cell above or below the first in 3 of 78 plain overlayers, and in 33 of 76 rebuilt layers. Those 33 differed by a median 3% of the mean reaction energy (0.04 eV), and four by over 10%. On the same structures and one k-point, VASP differed from our DFT code by a mean 0.7% in both 173 reaction energies (0.01 eV) and 100 removal energies (0.03 eV).", "lowest_structure_in_r²SCAN+rVV10": "The added atoms lie on the surface, and break none of its back bonds.", "reaction_energies_eV (negative is downhill)": [{"reaction": "1/2 F₂(g) → F(surface)", "mean_from_the_starting_surface": {"r²SCAN+rVV10": -4.77, "RPBE": -4.11, "rev-vdW-DF2": -4.39, "HSE06": -4.51}, "methods_on_its_sign": "they agree", "mean_from_2_to_4_in_the_cell": {"r²SCAN+rVV10": -4.75, "RPBE": -4.1, "rev-vdW-DF2": -4.38, "HSE06": -4.49}}, {"reaction": "F(g) → F(surface)", "mean_from_the_starting_surface": {"r²SCAN+rVV10": -5.63, "RPBE": -5.09, "rev-vdW-DF2": -5.57, "HSE06": -5.28}, "methods_on_its_sign": "they agree"}, {"reaction": "HF(g) → F(surface) + 1/2 H₂(g)", "mean_from_the_starting_surface": {"r²SCAN+rVV10": -1.95, "RPBE": -1.41, "rev-vdW-DF2": -1.68, "HSE06": -1.6}, "methods_on_its_sign": "they agree"}], "taking_off_an_atom": {"about": "The energy to take one atom of the surface into the gas, alone or with ligands from within 5 Å. PET-MAD-S ranked up to 12 unlike atoms that have enough within that reach, mostly with only their own and the nearest others, and DFT relaxed what the easiest of those left behind. That had no further search, so each value is an upper bound on its reaction's energy in this cell. A lone atom was taken from a modified site. Bonds and moves are net changes, since a like atom can drop into the hole. Only these products were tried.", "from_this_surface": [{"leaves_as": "SiF(g)", "its_unpaired_electrons_in_r²SCAN+rVV10": 1, "energy_eV": {"r²SCAN+rVV10": 5.56, "RPBE": 3.73, "rev-vdW-DF2": 4.44, "HSE06": 4.92}, "methods_on_the_sign": "they agree", "bonds_cut": {"C–Si": 3, "Si–F": 1}, "net_bonds_gained_by_the_rest": {"Si–Si": 1, "C–C": 2, "C–Si": -2}, "its_ligands": "It had none of its 1 ligand, and took 1 from other atoms.", "atoms_tried": 3, "largest_move_of_the_rest_Å": 2.29}], "from_the_starting_surface": [{"leaves_as": "Si(g)", "its_unpaired_electrons_in_r²SCAN+rVV10": 2, "energy_eV": {"r²SCAN+rVV10": 7.31, "RPBE": 6.17, "rev-vdW-DF2": 6.78, "HSE06": 7.17}, "methods_on_the_sign": "they agree", "bonds_cut": {"C–Si": 3}, "net_bonds_gained_by_the_rest": {"C–C": 2, "C–Si": -2}, "atoms_tried": 3, "largest_move_of_the_rest_Å": 2.42, "with_the_rest_in_its_lowest_known_form": {"about": "Another calculation reached a lower structure of the remaining atoms, by taking SiS off the surface with added S (1 in the cell). Getting there from this one may take several hops, which weren't calculated.", "energy_eV": {"r²SCAN+rVV10": 7.08, "RPBE": 5.91, "rev-vdW-DF2": 6.54, "HSE06": 6.98}}}]}, "the_modified_layer": {"about": "All in r²SCAN+rVV10, as means over each group. For the surface's own atoms, two numbers are the values before and after the modification. Bonds are judged by distance. A back bond joins two of the starting surface's atoms, other than H and terminal groups, and counts as broken once it's 25% longer or another atom has gone into it. ICOHP (more negative for a stronger covalent bond, and not a bond energy) and the bond order ICOBI come from our DFT code's own, still provisional projection, and compare only between bonds of the same elements. Bader's charges are left out where their basins are in doubt. Löwdin's depend on the projection, and show only trends.", "added_atoms": [{"atoms": "4 F, bonded to 1 Si", "height_over_those_Å": 1.3, "Bader_charge_e": -0.88, "Löwdin_charge_e": -0.47, "F–Si": {"length_Å": 1.594, "ICOHP_eV": -8.78, "ICOBI": 0.66}}], "lowest_and_highest_added_atom_over_the_starting_top_Å": [1.31, 1.31], "mean_distance_to_the_nearest_like_added_atom_Å": {"F": 5.23}, "the_surface's_atoms": [{"atoms": "4 Si, bonded to 1 F of the added atoms", "rise_Å": 0.24, "Bader_charge_e": [2.76, 3.07], "change_of_Löwdin_charge_e": 0.23, "size_of_the_Hirshfeld_moment_μB": [0, 0.06], "back_bonds_an_atom": {"before": 3.0, "kept": 3.0}, "kept_back_bonds": {"to": "C", "length_Å": [1.796, 1.847], "ICOHP_eV": [-8.46, -7.66], "ICOBI": [1.013, 0.825]}}], "broken_back_bonds_in_the_cell": 0, "the_cell's_net_and_summed_absolute_moments_μB": {"after": [4.0, 4.0]}}, "levels_eV": {"about": "The edges are the highest filled and lowest empty levels on the mesh, from the vacuum over the top face. The whole slab's are often states of its untreated back, so the upper half's take only levels with a third or more of their weight above about the starting slab's middle, and can jump by 1 eV or more as a level crosses that share. They are a thin slab's, which may be surface states, and aren't the bulk's ionisation energy or electron affinity.", "edges": {"r²SCAN+rVV10": {"before": {"whole_slab": [-5.64, -4.63], "upper_half": [-5.64, -4.63]}, "after": {"whole_slab": [-6.28, -5.43], "upper_half": [-6.52, -5.43]}}, "HSE06": {"before": {"whole_slab": [-5.95, -4.39], "upper_half": [-5.95, -4.39]}, "after": {"whole_slab": [-6.6, -5.16], "upper_half": [-6.87, -5.16]}}}, "rise_of_the_vacuum_level_over_the_held_atoms'_potential": {"r²SCAN+rVV10": 0.55, "RPBE": 0.66, "rev-vdW-DF2": 0.67, "HSE06": 0.55}}, "other_structures": {"others_that_r²SCAN+rVV10_relaxed_to_within_0.01_to_0.2_eV_a_cell": 0, "some_with_other_sites_or_bonds (which needn't be the next lowest)": [{"r²SCAN+rVV10_energy_above_this_one_eV_a_cell": 1.91, "added_atoms": "4 F bonded to 1 Si. Broken bonds of the surface's own: 4. New ones: 4."}]}, "structure": {"about": "Relaxed in r²SCAN+rVV10, in Cartesian Å, and without its 64 deepest atoms.", "cell": [[10.652, 0.0, 0.0], [0.0, 10.068, 0.0], [0.0, 0.0, 29.0]], "added": ["F 0.71 0.56 12.60", "F 6.04 0.56 12.60", "F 9.95 5.60 12.60", "F 4.62 5.60 12.60"], "others": ["Si 5.37 5.07 11.30", "Si 0.05 5.07 11.30", "Si 5.28 0.04 11.30", "Si 10.61 0.04 11.30", "C 7.06 5.70 11.18", "C 1.73 5.70 11.18", "C 3.60 0.67 11.18", "C 8.93 0.67 11.18", "C 5.24 3.25 11.15", "C 10.57 3.25 11.15", "C 0.09 8.28 11.15", "C 5.42 8.28 11.15", "Si 7.00 7.42 11.05", "Si 1.68 7.42 11.05", "Si 8.98 2.39 11.05", "Si 3.65 2.39 11.05", "Si 2.66 0.01 9.76", "Si 2.67 5.05 9.76", "Si 7.99 5.05 9.76", "Si 7.99 0.01 9.76", "C 4.44 5.66 9.74", "C 9.76 5.66 9.74", "C 0.89 0.62 9.74", "C 6.22 0.62 9.74", "Si 0.89 2.50 9.73", "Si 4.44 7.54 9.73", "Si 9.77 7.54 9.73", "Si 6.21 2.50 9.73", "C 2.69 8.20 9.72", "C 8.02 8.20 9.72", "C 2.64 3.16 9.72", "C 7.96 3.16 9.72", "Si 0.01 5.03 8.20", "Si 10.65 10.06 8.20", "Si 5.32 10.06 8.20", "Si 5.34 5.03 8.20", "C 0.01 8.17 8.18", "C 5.34 8.17 8.18", "C 10.65 3.14 8.18", "C 5.32 3.14 8.18", "C 1.79 5.64 8.18", "C 7.12 5.65 8.18", "C 3.54 0.61 8.18", "C 8.87 0.61 8.18", "Si 1.78 7.53 8.17", "Si 7.11 7.53 8.17", "Si 3.55 2.50 8.17", "Si 8.88 2.50 8.17"]}, "run_times": ["r²SCAN+rVV10 relaxation of the starting surface in our DFT code, with other functionals' single points (112 atoms): 855 s on 16 vCPUs (Intel Xeon).", "r²SCAN+rVV10 relaxations of a gas in our DFT code, with other functionals' single points, 6 runs (1 to 2 atoms): 29 to 1,851 s each on 8 vCPUs (AMD EPYC).", "relaxations with the treatment undone, on the learned potential PET-MAD-S (1.6): 20 s on 16 vCPUs (Intel Xeon 6975P-C).", "r²SCAN+rVV10 relaxations of the surfaces that products leave behind, in our DFT code, with other functionals' single points, 3 runs (111 to 114 atoms): 1,757 to 4,092 s each on 16 vCPUs (AMD EPYC, AMD EPYC 9755, Intel Xeon).", "HSE06 single points in our DFT code, from r²SCAN+rVV10's states, 3 runs (112 to 114 atoms): 43 to 67 s each on one H100.", "basin hopping on the learned potentials PET-MAD-XS and PET-MAD-S (1.6), 2 runs (116 atoms): 1,348 to 1,434 s each on 16 vCPUs (AMD EPYC).", "r²SCAN+rVV10 relaxations of a coverage's candidates in our DFT code, with other functionals' single points, 2 runs (116 atoms): 3,160 to 14,236 s each on 16 vCPUs (AMD EPYC, Intel Xeon).", "relaxations with a learned potential, and not DFT, 4 runs (116 atoms): 1 to 2 s each on one shared H100."]}